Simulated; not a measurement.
{"formula": "SrAu5Ga2", "space_group": "Immm", "property": "relaxed structure and formation energy", "method": {"name": "r²SCAN", "program": "dft", "known_error": "On alloys and other crystals with few anions or none in our tests, it missed measured formation enthalpies by 0.05 eV per atom and volumes by 1.5% on average. Its competing phases and elements may have used any of our builds. Put on one zero, their energies agreed within 0.13 meV per atom in nine of ten, but about one magnetic run in fifty ended in another state."}, "notes": ["A learned potential took the relaxation's first steps, and DFT finished it. No distortion of lower symmetry was looked for, except any that an order of spins or orbitals brings, so the crystal may be unstable against one.", "The values with spin–orbit coupling rest on a further run, with no atom moved. All the others leave it out.", "The hull is built from a list of measured and predicted phases of these elements, in the same method. Most of those were relaxed by a learned potential and then loosely by DFT, which in a few left the potential's cell as it was.", "In our tests the cohesive energies of 22 transition metals missed by 0.4 eV per atom on average, and a compound carries its elements' errors in proportion.", "The states at the Fermi level are averaged over about 0.1 eV.", "A label such as Au1 counts that element's sites, in the structure's order.", "The formation energy is relative to fcc Sr (ferromagnetic in r²SCAN, unlike the real metal; the moments lower that metal by about 8 meV per Sr atom), fcc Au and α-Ga.", "Our list of phases has no other structure of this formula, so none was compared."], "values": {"formation_energy_eV_per_atom": -0.425, "energy_above_hull_meV_per_atom": 30, "cohesive_energy_eV_per_atom": 3.5, "band_gap_eV": 0.0, "states_at_fermi_level_per_eV_per_atom": 0.36, "unenhanced_sommerfeld_coefficient_mJ_per_K2_per_mol_of_atoms": 0.84, "density_g_per_cm3": 12.33, "volume_Å3_per_atom": 20.39, "magnetic_order": "none", "formation_energy_with_spin_orbit_eV_per_atom": -0.428, "band_gap_with_spin_orbit_eV": 0.0, "states_at_fermi_level_with_spin_orbit_per_eV_per_atom": 0.38, "dimensions_of_bonding": 3, "is_polar": false, "nearest_neighbours_Å": {"Au–Ga": 2.5, "Sr–Au": 3.37}, "neighbours": {"Sr": "10 Au (8 at 3.37 and 2 at 3.58 Å) and 4 Ga at 3.47 Å", "Au1": "2 Ga at 2.59 Å (180° apart), 8 Au at 2.96 Å and 2 Sr at 3.58 Å [cuboctahedron]", "Au2": "3 Ga (1 at 2.50 and 2 at 2.80 Å), 6 Au at 2.85 to 3.28 Å and 2 Sr at 3.37 Å", "Ga": "7 Au (2 at 2.50, 1 at 2.59 and 4 at 2.80 Å) and 2 Sr at 3.47 Å"}, "lowest_mixture_of_other_formulas": [{"formula": "Sr2Au6Ga3", "space_group": "R-3c", "share_of_atoms": 0.393, "formation_energy_eV_per_atom": -0.605, "structure_is_from": "the Materials Project"}, {"formula": "SrAu5", "space_group": "P6/mmm", "share_of_atoms": 0.321, "formation_energy_eV_per_atom": -0.482, "structure_is_from": "the Materials Project"}, {"formula": "AuGa", "space_group": "Pnma", "share_of_atoms": 0.286, "formation_energy_eV_per_atom": -0.219, "structure_is_from": "the Materials Project"}], "energy_above_that_mixture_meV_per_atom": 30}, "structure": {"cell": {"a": 4.271, "b": 7.162, "c": 10.666}, "sites": [["Sr", "2a", 0, 0, 0], ["Au", "2d", 0.5, 0, 0.5], ["Au", "8l", 0, 0.1991, 0.3616], ["Ga", "4j", 0.5, 0, 0.257]], "relaxed_in": "r²SCAN", "before_relaxation": {"source": "a calculated one from the Alexandria database", "space_group": "Immm", "cell": {"a": 4.337, "b": 7.152, "c": 10.909}, "sites": [["Sr", "2a", 0, 0, 0], ["Au", "2d", 0.5, 0, 0.5], ["Au", "8l", 0, 0.2005, 0.3632], ["Ga", "4j", 0.5, 0, 0.2595]]}}, "notes_on_the_results": {"notes": ["No lower state came from starting with parallel spins."]}, "run_times": {"relaxation_and_ground_state": ["The learned potential PET-MAD, first guess at the structure, which DFT may not use (8 atoms): 17 s on 4 vCPUs (AMD EPYC).", "r²SCAN single point, 5 runs (8 atoms): from 11 s (72 k-points, spin-polarised) to 20 s (540 k-points) on 4 vCPUs (AMD EPYC), summing to 74 s.", "r²SCAN relaxation, 2 runs (8 atoms): 11 s (288 k-points, 6 steps) and 12 s (540 k-points, 4 steps) on 16 vCPUs (AMD EPYC).", "r²SCAN single point with band energies (8 atoms, 288 k-points, bands at 228 k-points): 16 s on 16 vCPUs (AMD EPYC).", "r²SCAN single point with density of states (8 atoms, 135 k-points, 1,080-point k-mesh for the density of states): 9 s on 16 vCPUs (AMD EPYC).", "r²SCAN+SOC single point with density of states (8 atoms, 135 k-points, 1,080-point k-mesh for the density of states): 77 s on 16 vCPUs (AMD EPYC).", "Together these used 39 vCPU-minutes."]}}